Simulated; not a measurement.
{"material": "GaN with La on 41.7% of the cation sites, stress-free", "wanted": "its permittivity, stiffness and piezoelectric constants", "series": ["GaN with 20 X on cation sites, in a cell of 48 formula units, stress-free: the element X changes", "GaN with n La on cation sites, in a cell of 48 formula units, stress-free: the number n changes"], "method": "Plane-wave PAW DFT in our DFT code, at 0 K, in a neutral periodic cell of 48 formula units, Ga28La20N48, with a smooth cutoff centred at 570 eV (510 in HSE06). Structures were searched with the learned potential PET-MAD, and relaxed on the forces of r²SCAN+rVV10. The cations are in one fixed quasi-random arrangement. The cell's a and c are relaxed, and it keeps its hexagonal shape. Values in r²SCAN, PBEsol, LDA and HSE06 are each relaxed again in that functional, on its own lattice. Gaps are between the last filled and the first empty level on four k-points that include Γ, after a search for lower electronic states. Optical permittivities and Born charges are by perturbation theory, on k-points that our DFT code refines. The ions' harmonic response, the stiffness and the Berry phases are by finite differences on a shifted 2×2×2 k-mesh, and in HSE06 on those four points.", "definitions": "Permittivities are relative and at fixed strain, stiffnesses are at fixed field, and piezoelectric constants are the proper ones. All are those of one domain, with no part from moving walls, hopping defects or a change of phase. Axis 3 is c, from a cation to the anion that it bonds along c, and the tensors are averaged about it. d33f = e33/C33 and e31f = e31 − e33·C13/C33 are a clamped film's, kt² = e33²/(e33² + ε₀·ε33·C33), and the sound speed is the longitudinal one at open circuit. The effective polar frequency is that at which one vibration with all the Born charges' strength would give the ions' part of the permittivity. The shifts are means along axis 3, for a field or a strain along it, and linearity is tested only there. Coordinations are Hoppe's effective ones.", "known_errors": ["Mean errors of r²SCAN+rVV10 against measurements at room temperature, with marks that were set beforehand: undoped wurtzites' stiffness, 5% on 15 values (mark 10%); undoped wurtzites' piezoelectric constants, 17% on 6 values (mark 20%); undoped wurtzites' static permittivity, 8% on 5 values (mark 15%); d33 in wurtzite alloys other than AlScN, 57% on 4 values (mark 30%), which misses; their gain in d33, 37% on 6 changes with doping (mark 50%); wurtzites' optical permittivity, 12% on 11 values (mark 10%) and 37% on 5 changes with doping (mark 50%), which misses.", "For GaN alone, the sizes were off by these amounts: static permittivity +0 to +1% (2 values); stiffness −2 to +5% (5 values); optical permittivity +1% (1 value).", "Most alloys' measured values are films' or resonators', and laboratories differ by up to about half, so that error may not all be the method's. Strained films, GaN's piezoelectric constants and hosts other than AlN, GaN and ZnO weren't checked against measurements.", "Against denser k-meshes, in three alloys, the semilocal permittivities, stiffnesses and e33 moved by 0.2% at most, and the shears' e by under 2%.", "In 8 polar cells VASP, along our DFT code's patterns of shifts, differed on average by 12.6% in the ions' part of ε33, 1.2% in e33 and 0.3% in C33.", "In 12 nitride alloys, the standard deviation between two or three quasi-random arrangements was 0 to 8% in e33, 1 to 12% in d33f and 0 to 5% in ε33."], "doubts": ["Some of these results are doubtful; see the notes after them."], "phases": {"wurtzite": {"static_permittivity_33": {"r²SCAN+rVV10": 21.71, "PBEsol": 23.12, "LDA": 23.45, "HSE06": 20.74}, "static_permittivity_11": {"r²SCAN+rVV10": 21.23, "PBEsol": 21.54, "LDA": 21.16, "HSE06": 19.77}, "optical_permittivity_33": {"r²SCAN+rVV10": 7.03, "PBEsol": 7.78, "LDA": 7.78, "HSE06": 6.21}, "optical_permittivity_11": {"r²SCAN+rVV10": 7.13, "PBEsol": 7.79, "LDA": 7.89, "HSE06": 6.22}, "e33_C_per_m2": {"r²SCAN+rVV10": 1.25, "PBEsol": 1.37, "LDA": 1.34, "HSE06": 1.39}, "e31_C_per_m2": {"r²SCAN+rVV10": -0.77, "PBEsol": -0.91, "LDA": -0.92, "HSE06": -0.76}, "e15_C_per_m2": {"r²SCAN+rVV10": -0.78, "PBEsol": -0.7, "LDA": -0.76, "HSE06": -0.55}, "d33_pm_per_V": {"r²SCAN+rVV10": 18.4, "PBEsol": 23.0, "LDA": 22.5, "HSE06": 18.9}, "d31_pm_per_V": {"r²SCAN+rVV10": -11.1, "PBEsol": -14.0, "LDA": -13.9, "HSE06": -10.6}, "d15_pm_per_V": {"r²SCAN+rVV10": -29.1, "PBEsol": -20.4, "LDA": -26.8, "HSE06": -14.7}, "d33f_pm_per_V": {"r²SCAN+rVV10": 7.02, "PBEsol": 8.07, "LDA": 7.62, "HSE06": 7.85}, "e31f_C_per_m2": {"r²SCAN+rVV10": -1.42, "PBEsol": -1.64, "LDA": -1.64, "HSE06": -1.48}, "thickness_coupling_kt2_percent": {"r²SCAN+rVV10": 4.4, "PBEsol": 5.1, "LDA": 4.7, "HSE06": 5.6}, "C33_GPa": {"r²SCAN+rVV10": 179, "PBEsol": 169, "LDA": 176, "HSE06": 178}, "C11_GPa": {"r²SCAN+rVV10": 131, "PBEsol": 130, "LDA": 131, "HSE06": 145}, "C12_GPa": {"r²SCAN+rVV10": 90, "PBEsol": 84, "LDA": 87, "HSE06": 89}, "C13_GPa": {"r²SCAN+rVV10": 92, "PBEsol": 91, "LDA": 94, "HSE06": 92}, "C44_GPa": {"r²SCAN+rVV10": 27, "PBEsol": 34, "LDA": 28, "HSE06": 37}, "sound_speed_along_c_km_per_s": {"r²SCAN+rVV10": 5.48, "PBEsol": 5.36, "LDA": 5.35, "HSE06": 5.55}, "gap_eV": {"r²SCAN+rVV10": 1.3, "PBEsol": 1.11, "LDA": 0.97, "HSE06": 2.2}, "lattice_constants_A": {"r²SCAN+rVV10": [3.519, 5.591], "PBEsol": [3.54, 5.532], "LDA": [3.48, 5.526], "HSE06": [3.572, 5.535]}, "no_value": {"r²SCAN": "It stayed polar, but distorted past our own limit of 0.40 Å rms. It ended with a mean buckling of 0.66 Å, 1 column flat, and its atoms 0.43 Å rms sideways from their sites."}, "what_explains_them_in_r²SCAN+rVV10": {"c_over_a": 1.589, "mean_u": 0.3809, "least_and_most_buckling_of_a_column_A": [0.23, 0.98], "volume_per_cation_site_A3": 29.98, "density_g_per_cm3": 6.235, "by_element": {"Ga": {"coordination": 3.8, "bond_A": 1.979, "bader_charge_e": 1.57, "born_charge_11_33_e": [2.74, 2.82], "shift_against_N_pm_per_MV_per_cm": 0.44, "shift_against_N_pm_per_percent_of_strain": 0.72}, "La": {"coordination": 4.0, "bond_A": 2.387, "bader_charge_e": 1.82, "born_charge_11_33_e": [3.89, 3.97], "shift_against_N_pm_per_MV_per_cm": 1.09, "shift_against_N_pm_per_percent_of_strain": 1.93}, "N": {"coordination": 3.0, "bond_A": 2.042, "bader_charge_e": -1.67, "born_charge_11_33_e": [-3.22, -3.3]}}, "largest_shear_stress_that_the_held_shape_leaves_GPa": 0.6, "effective_polar_frequency_11_33_per_cm": [317, 317], "ions'_part_of_the_permittivity_33": {"linear": 14.69, "between fields of ±1 MV/cm": 14.73}, "with_the_ions_clamped": {"e33_C_per_m2": -0.96, "C33_GPa": 281}, "ions'_part_of_e33_C_per_m2": {"linear": 2.22, "between strains of ±0.5%": 2.22}}}}, "changes": {"from": "GaN, stress-free", "the wurtzite phase's static permittivity along c": {"r²SCAN+rVV10": 11.17, "PBEsol": 11.93, "LDA": 12.75, "HSE06": 10.46, "methods_agree_on_the_sign": "yes"}, "the wurtzite phase's e33, in C/m²": {"r²SCAN+rVV10": 0.46, "PBEsol": 0.62, "LDA": 0.53, "HSE06": 0.62, "methods_agree_on_the_sign": "yes"}, "the wurtzite phase's d33 with its plane clamped, in pm/V": {"r²SCAN+rVV10": 5.06, "PBEsol": 6.11, "LDA": 5.64, "HSE06": 5.93, "methods_agree_on_the_sign": "yes"}, "the wurtzite phase's thickness coupling kt², in %": {"r²SCAN+rVV10": 2.8, "PBEsol": 3.6, "LDA": 3.0, "HSE06": 4.0, "methods_agree_on_the_sign": "yes"}, "the wurtzite phase's C33, in GPa": {"r²SCAN+rVV10": -225, "PBEsol": -213, "LDA": -233, "HSE06": -223, "methods_agree_on_the_sign": "yes"}}, "r²SCAN+rVV10_structure_of_the_wurtzite_phase": {"cell_A": [[10.556, 0.0, 0.0], [0.0, 12.19, 0.0], [0.0, 0.0, 11.182]], "fractional_positions": {"Ga": "0.0070 0.0150 0.9651; 0.1719 0.2372 0.9846; 0.9956 0.0326 0.4938; 0.1460 0.2639 0.5120; 0.9928 0.1746 0.7435; 0.1533 0.4101 0.7536; 0.9913 0.6667 0.2779; 0.1573 0.9231 0.2556; 0.9894 0.4922 0.5282; 0.9834 0.6687 0.7563; 0.1524 0.9174 0.7432; 0.3322 0.1778 0.2574; 0.5001 0.4048 0.2696; 0.5226 0.2538 0.4970; 0.4957 0.7493 0.9971; 0.5395 0.9186 0.2417; 0.5138 0.9005 0.7497; 0.8307 0.2511 0.9706; 0.6981 0.0118 0.5020; 0.8435 0.2585 0.5189; 0.6799 0.1650 0.7210; 0.8308 0.4163 0.7469; 0.6499 0.4923 0.9947; 0.8512 0.9078 0.2528; 0.6860 0.4897 0.5147; 0.8295 0.6962 0.5308; 0.6717 0.6593 0.7574; 0.8520 0.9187 0.7256", "La": "0.0055 0.1409 0.2323; 0.1524 0.4009 0.2624; 0.9783 0.4896 0.9845; 0.1095 0.7826 0.0203; 0.1359 0.7809 0.4961; 0.3409 0.9890 0.0128; 0.5188 0.2528 0.0178; 0.3500 0.0202 0.4670; 0.3185 0.1435 0.7338; 0.5125 0.4058 0.7428; 0.3187 0.4983 0.0080; 0.3387 0.6842 0.2469; 0.3355 0.4956 0.5024; 0.5282 0.7749 0.5066; 0.3227 0.6904 0.7634; 0.6941 0.0108 0.9628; 0.6743 0.1404 0.2699; 0.8200 0.4032 0.2608; 0.7969 0.7691 0.9993; 0.6779 0.6543 0.2474", "N": "0.0157 0.9641 0.1430; 0.1886 0.2266 0.1608; 0.9944 0.1901 0.4494; 0.1354 0.4180 0.4689; 0.0045 0.0120 0.6709; 0.1392 0.2592 0.6862; 0.9986 0.1722 0.9256; 0.1591 0.3864 0.9292; 0.9859 0.5254 0.1995; 0.1427 0.7633 0.2512; 0.9772 0.6430 0.4570; 0.1403 0.9704 0.4147; 0.9922 0.5008 0.7110; 0.1235 0.7626 0.7129; 0.9668 0.6683 0.9262; 0.1599 0.9509 0.9082; 0.3483 0.0021 0.2318; 0.4920 0.2483 0.2310; 0.3195 0.2154 0.4377; 0.5433 0.4068 0.4474; 0.3402 0.9397 0.6798; 0.5144 0.2207 0.6668; 0.3343 0.1705 0.9354; 0.4962 0.4233 0.9445; 0.3453 0.4868 0.2468; 0.5240 0.7761 0.1711; 0.3332 0.6889 0.4665; 0.5567 0.9532 0.4094; 0.3076 0.4955 0.7225; 0.5327 0.7471 0.7057; 0.3195 0.6998 0.9903; 0.5213 0.8927 0.9212; 0.7009 0.9694 0.1710; 0.8280 0.2384 0.1448; 0.6888 0.1748 0.4741; 0.8396 0.4123 0.4752; 0.6841 0.9937 0.6820; 0.8378 0.2549 0.6925; 0.6828 0.1849 0.8937; 0.7924 0.4056 0.9214; 0.6376 0.4746 0.1701; 0.8611 0.7562 0.2087; 0.6833 0.6404 0.4558; 0.8509 0.9644 0.4170; 0.6940 0.5118 0.6877; 0.8291 0.7476 0.6934; 0.6347 0.6444 0.9350; 0.8769 0.9234 0.8961"}}, "notes_on_the_results": {"doubts": ["The wurtzite phase's softest strain has a modulus of 13 GPa in r²SCAN+rVV10, 23 GPa in PBEsol, 18 GPa in LDA and 28 GPa in HSE06, so the constants d that involve it are uncertain."]}, "run_times": ["one phase's search with PET-MAD, and its r²SCAN+rVV10 relaxations in our DFT code (96 atoms): 531 s on 4 vCPUs (AMD EPYC).", "one phase's search with PET-MAD, and its r²SCAN+rVV10 relaxations in our DFT code (96 atoms): 537 s on 8 vCPUs (AMD EPYC).", "r²SCAN+rVV10 relaxations and responses to fields and strains, for 1 phase, in our DFT code (96 atoms): 219 s on one H100.", "the phases relaxed again in r²SCAN, in our DFT code, with steps from PET-MAD (96 atoms): 363 s on 4 vCPUs (AMD EPYC).", "the phases relaxed again in PBEsol, in our DFT code, with steps from PET-MAD (96 atoms): 162 s on 4 vCPUs (AMD EPYC).", "PBEsol relaxations and responses to fields and strains, for 1 phase, in our DFT code (96 atoms): 126 s on one H100.", "the phases relaxed again in LDA, in our DFT code, with steps from PET-MAD (96 atoms): 119 s on 4 vCPUs (AMD EPYC).", "LDA relaxations and responses to fields and strains, for 1 phase, in our DFT code (96 atoms): 136 s on one H200.", "HSE06 relaxations and responses to fields and strains, for 1 phase, in our DFT code (96 atoms): 337 s on one H200."]}